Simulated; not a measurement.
{"formula": "LaAg2Zn2", "space_group": "I4/mmm", "property": "optical response and colour of a metal", "method": {"name": "r²SCAN", "program": "dft", "known_error": "In our tests on 21 metals, its reflectance near 633 nm missed the measured one by 4 percentage points in the median, but by 19 to 28 in copper, TiN and AuAl₂, and in an earlier test by 38 in VN."}, "notes": ["The spectrum is that of independent particles, without local fields or spin–orbit coupling. The free electrons' damping isn't calculated, but taken as 0.1 eV. The transitions between bands are smeared by 0.1 eV, and their lifetimes, which would smooth peaks and dips, are left out.", "A reflectance is a flat surface's at normal incidence, and the colour is that of its mirror reflection in daylight. They and ε are means over polarisations. The film is free-standing and has that mean ε, and the sunlight is AM1.5G. The sphere is far smaller than the wavelength, and a value for a range is a mean over photon energy.", "r²SCAN puts the filled d bands of Ag too high, so any transitions from them begin too low, in a true metal by some tenths of an eV. r²SCAN misplaces the f levels of La, so the transitions from or to them are unreliable.", "The lowest plasmon is taken as the first energy at which ε₁ rises through zero with an ε₂ under 2, or under 5 if that zero is sharp. The strongest peak of energy loss can lie far higher. Over 8 eV ε₁ often grazes zero, so the plasmon can be many eV wide, and another zero could have counted. Its energy hasn't been tested against measurement."], "structure": {"cell": {"a": 4.415, "c": 10.871}, "sites": [["La", "2a", 0, 0, 0], ["Ag", "4e", 0, 0, 0.3758], ["Zn", "4d", 0, 0.5, 0.25]], "relaxed_in": "r²SCAN", "starting_structure": "a calculated one from the Alexandria database"}, "values": {"unscreened_plasma_energy_of_free_electrons_eV": 5.26, "least_unscreened_plasma_energy_over_polarisations_eV": 4.03, "polarisation_of_plasmon_and_onset": "across c", "lowest_plasmon_eV": 10.96, "interband_onset_eV": null, "reflectance_percent": {"450 nm": 64, "550 nm": 65, "633 nm": 65, "650 nm": 67}, "permittivity_at_633_nm": {"ε1": -9.5, "ε2": 12}, "interband_ε2": {"0.5 eV": 106, "0.75 eV": 53, "1 eV": 36, "1.25 eV": 22, "1.5 eV": 17, "2 eV": 12, "3 eV": 4.8, "5 eV": 6.1}, "plasmonic_quality_−ε1/ε2_at_633_nm": 0.76, "colour_CIELAB": {"L*": 85, "a*": -1, "b*": 1, "C*": 2}, "sunlight_absorbed_by_an_opaque_piece_percent": 28, "daylight_through_a_10_nm_film_percent": 32, "width_of_hyperbolic_range_eV": 0.0, "absorption_of_a_small_sphere_in_water_um2_per_um3": {"400 to 700 nm": 29, "700 to 1350 nm": 3.9}, "mean_interband_ε2_from_800_to_2500_nm": 42}, "ground_state": {"method": "r²SCAN", "program": "dft", "energy_above_hull_meV_per_atom": 81, "magnetic_order": "none"}, "notes_on_the_results": {"notes": ["The free electrons' plasma energy is 5.26 eV (5.8 across c and 4.0 along c). The plasmon is given for light polarised across c, where the crystal conducts best. That polarisation's ε₁ first rises through zero at 5.02 eV, but with an ε₂ of 5.6 that is too damped to count as a plasmon. The lowest zero that is sharp, or has little loss, is the plasmon at 10.96 eV.", "Up to 8 eV, the mean ε₂ of the transitions between bands has a local peak of 7.2 at 5.2 eV. For light polarised across c, the ε₂ of the transitions between bands is already over 1 at 0.3 eV, the lowest energy that is looked at, so no onset is given. A clear window, in which it stays under 1 just above the plasmon, is looked for only where the plasmon lies under 5 eV.", "At 633 nm, depending on the polarisation, it reflects 63% across c and 69% along c, a contrast of 6 points.", "Between 0.5 and 5 eV, a small sphere of it in water absorbs with its most prominent peak at 3.19 eV, where its cross-section for each volume is 70 μm² per μm³ and ε is −3.4 + 4.4i for the polarisation that absorbs most. The sphere's plasmon needs ε₁ near −3.5 and a small ε₂.", "From 4.46 eV to 4.91 eV, ε₁ is negative for one polarisation and positive for another. But to count as hyperbolic it has to be larger in size than ε₂ in both, and no such range is 0.05 eV wide. Within that stretch it comes nearest at 4.64 eV, where ε is −0.81 + 5.2i across c and 0.90 + 5.6i along c."]}, "run_times": {"this_property": ["r²SCAN single point with independent-particle optics (5 atoms, 576 k-points, 82 bands, k·p interpolation between the k-points): 56 s on 4 vCPUs (Intel Xeon)."]}}